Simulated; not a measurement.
{"formula": "Sr2SnAsP", "space_group": "P2_1/m", "property": "refractive index and optical absorption", "method": {"name": "r²SCAN+rVV10 by independent particles, moved to HSE06's gap, without excitons, local fields, phonons or spin–orbit coupling", "program": "dft", "known_error": "In our tests on 54 crystals with direct gaps over 1.2 eV, it missed the refractive index measured below the gap by 3% on average, while Abbe numbers were about a quarter too high, and absorption near the edge was often only half the measured."}, "notes": ["Coordinates of k are in the reciprocal axes of the conventional cell."], "caution": "Some of these results are doubtful; see the notes after them.", "values": {"refractive_index_at_long_wavelengths": 3.06, "electronic_permittivity": 9.34, "refractive_index_at_589_nm": 3.76, "refractive_index_at_589_nm_by_polarisation": {"at 41° from a": 3.3, "along b": 3.94, "at 24° from c": 4.02}, "birefringence_at_long_wavelengths": 0.343, "birefringence_at_589_nm": 0.715, "abbe_number": null, "onset_of_direct_absorption_at_1_per_μm_eV": 1.16, "onset_above_band_gap_eV": 0.38, "onset_of_direct_absorption_at_10_per_μm_eV": 2.07, "direct_absorption_at_589_nm_per_μm": 11, "efficiency_of_an_ideal_solar_cell_0.5_μm_thick_by_direct_absorption_percent": 17.3}, "structure": {"cell": {"a": 6.763, "b": 4.283, "c": 10.916, "beta": 106.29}, "sites": [["Sr", "2e", 0.1838, 0.25, 0.3844], ["Sr", "2e", 0.7771, 0.25, 0.0197], ["Sn", "2e", 0.334, 0.25, 0.7642], ["As", "2e", 0.6866, 0.25, 0.391], ["P", "2e", 0.977, 0.25, 0.8144]], "relaxed_in": "r²SCAN+rVV10", "starting_structure": "a calculated one from the Alexandria database"}, "ground_state": {"method": "r²SCAN+rVV10", "program": "dft", "energy_above_hull_meV_per_atom": 85, "magnetic_order": "none"}, "notes_on_the_results": {"notes": ["Every transition is moved up by 0.26 eV, which makes the least direct gap 1.08 eV, as in HSE06. The band gap in HSE06 is 0.78 eV, and without phonons nothing is absorbed between the two.", "The transition across r²SCAN+rVV10's least direct gap, at a point near k = (0.52, 0, −0.25), is weak: its Kane energy 2|p|²/m is 0.15 eV, as a mean over polarisations. The first transition at that point whose mean Kane energy is 1 eV or more lies 0.98 eV higher.", "Some polarisation reaches 1 per μm at 1.10 eV, and at 1.73 eV all of them do, a spread of 0.63 eV. The first polarisation lies perpendicular to the ab plane and the last at 3° from a, 88° apart.", "Up to 8 eV, the mean ε₂, smoothed by 0.1 eV, has a peak of 14 at 3.6 eV.", "Light of 589 nm lies above the direct gap, so the index there is the real part of a complex one, which we haven't tested and which can change fast with the wavelength. The mean index rises by 0.3026 from 656 to 486 nm, for an Abbe number of 9.1, which doesn't count, since the crystal absorbs at or near those wavelengths.", "Sunlight (AM1.5G) offers 56.0 mA/cm² above the band gap of 0.78 eV, of which a film 500 nm thick on a mirror, with no reflection at its front, absorbs 38.8 by direct transitions. With only the radiative loss of a perfect absorber with that gap, a film's efficiency would be 17.3%. With so indirect a gap a real film also absorbs with a phonon's help, as silicon does, and could be far more efficient.", "The onsets share the error of HSE06's gap. In our tests on 27 semiconductors to which it gave under 1 eV, HSE06 missed the measured gap by 0.2 eV on average.", "The remaining notes are on the crystal's structure and ground state.", "At its size, the gap in r²SCAN+rVV10 is typically 20 to 40% too narrow, by our tests, and can be under half the real one."]}, "run_times": {"this_property": ["HSE06 single point with band energies (10 atoms, 48 k-points, bands at 3 k-points): 19 s on 16 vCPUs (AMD EPYC).", "r²SCAN+rVV10 single point with independent-particle optics (10 atoms, 120 k-points, 60-point k-mesh for the optics, 128 bands, k·p interpolation between the k-points): 78 s on 4 vCPUs (AMD EPYC).", "r²SCAN+rVV10 single point with independent-particle optics (10 atoms, 120 k-points, 1 k-point for the optics, 37 empty bands): 37 s on 4 vCPUs (AMD EPYC).", "Together these used 13 vCPU-minutes."]}}